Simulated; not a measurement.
{"formula": "Rb2TeSe4", "space_group": "C2/m", "property": "lattice thermal conductivity", "of": {"temperature_K": 600}, "method": {"name": "the phonons' Boltzmann equation with three-phonon, four-phonon and isotope scattering, and wave-like tunnelling between branches, on forces from r²SCAN+rVV10", "program": "The DFT code, phono3py 4.13 and FourPhonon 1.3, with our own scripts for the force constants", "known_error": "In our tests near 300 K, some in PBEsol, crystals that were too anharmonic for this method or had imaginary modes came out at 0.3 to 4 times the measured value."}, "notes": ["The crystal is taken as perfectly ordered, and any mixing of its elements on one kind of site, as in a solid solution, would usually lower the conductivity, and greatly if their masses differ widely.", "Wavevectors q are in the reciprocal axes of the conventional cell.", "The values leave out spin–orbit coupling.", "The remaining notes are on the crystal's structure and ground state.", "Without spin–orbit coupling, a narrow gap in r²SCAN+rVV10 of a compound of Sb, Te, Hg or Tl can be too wide as well as too narrow."], "caution": "Some of these results are doubtful; see the notes after them.", "values": {"conductivity_W_per_m_K": null}, "structure": {"cell": {"a": 10.995, "b": 8.561, "c": 5.283, "beta": 116.24}, "sites": [["Rb", "4i", 0.3235, 0, 0.6662], ["Te", "2a", 0, 0, 0], ["Se", "8j", 0.0849, 0.2373, 0.7381]], "relaxed_in": "r²SCAN+rVV10", "starting_structure": "a calculated one from the Materials Project"}, "ground_state": {"method": "r²SCAN+rVV10", "program": "dft", "energy_above_hull_meV_per_atom": 0, "magnetic_order": "none"}, "notes_on_the_results": {"notes": ["The conductivity isn't settled, since in displacements as large as thermal motion's at 600 K the cubic forces are 33.8% of the harmonic ones, and we trust force constants of the lattice at rest only up to 30%. The fitted force constants give no imaginary phonon.", "Its phonons' widths are on average 8.4% of their frequencies, where we trust this perturbation theory only up to 8%. The solution itself came to 0.54 W/(m K), as a mean over directions. That and the figures below may be far off, and count as no values. In our tests, crystals that were too anharmonic mostly came out at 0.4 to 0.9 times their measured conductivities, but CuI at 4 times. The force constants were fitted to the forces in 206 randomly displaced supercells, with Born charges found by perturbation theory with r²SCAN.", "By direction, the solution came to 0.55 W/(m K) along a, 0.48 along b and 0.73 along c, and its principal values are 0.38, 0.48 and 0.76. The lowest lies 16° from the normal to b and c.", "The heat capacity is 1.29 MJ/(m³ K). In displacements as large as classical thermal motion's, the cubic forces are 34% of the harmonic ones. The strongest bonds set that figure, which says little of a loosely held atom. Over all the modes, most of which carry little heat, the phonons' widths are on average 8.4% of their frequencies. Four-phonon collisions make 18% of the scattering of those that carry the heat.", "Half of the heat is carried by phonons below 33 cm⁻¹, and nine tenths below 93, in a spectrum that reaches 256 and whose widest gap runs from 159 to 244. Half is carried by free paths of over 4.5 nm, in modes that hold 2.1% of the heat capacity. Half is carried by phonons that are faster than 1.5 km/s, and half by those that live longer than 2.8 ps. These medians follow whichever modes still carry the heat, so more scattering can raise them.", "By frequency, in steps of 20 cm⁻¹ from zero, the shares of the heat are 27, 35, 17, 9, 4 and 4%, with 4% above 120. By branch, counted from the lowest at each wavevector, the first 6 carry 24, 23, 23, 5, 4 and 2%, and the other 15 together 18%.", "These are the 8 modes with the largest shares of the heat on this mesh of 1,638 wavevectors, each with its number of equivalent wavevectors, its frequency, speed and lifetime, and their joint share: branch 3 at q = (0, 1/9, 0), ×2, 12 cm⁻¹, 2.8 km/s, 27 ps, 2.0%; branch 3 at q = (1/7, 0, −1/13), ×2, 18 cm⁻¹, 3.3 km/s, 13 ps, 1.6%; branch 2 at q = (1/7, 1/9, −1/13), ×4, 12 cm⁻¹, 1.7 km/s, 24 ps, 1.4%; branch 3 at q = (0, 0, 1/13), ×2, 16 cm⁻¹, 2.9 km/s, 14 ps, 1.4%; branch 3 at q = (1/7, 0, 0), ×2, 12 cm⁻¹, 2.5 km/s, 20 ps, 1.3%; branch 1 at q = (0, 1/9, 1/13), ×4, 11 cm⁻¹, 1.7 km/s, 23 ps, 1.2%; branch 3 at q = (0, 1/9, 1/13), ×4, 20 cm⁻¹, 3.0 km/s, 6.4 ps, 1.0%; branch 1 at q = (1/7, 1/9, 0), ×4, 9 cm⁻¹, 1.5 km/s, 27 ps, 1.0%. The modes nearest Γ also stand for the longer waves that the mesh misses, so their shares, and those of the lowest frequencies, depend on the mesh. The four-phonon rates are sampled at random, so the lifetime and share of a mode that is scattered mostly that way can be far off.", "It would be 19% higher without four-phonon scattering, the same with one isotope of each element, and 1% lower by relaxation times, which treat every collision as resisting the flow. Tunnelling between modes gives 27% of it, or 0.15 W/(m K), which is left out of the shares of the heat above. Our own correction for the longest sound waves, which phono3py's mesh samples poorly, gives 6% of the conductivity. In grains of 100 nm, whose walls scatter every phonon, it is 0.50 W/(m K), or 93% as much. That includes 0.15 W/(m K) of tunnelling, which was calculated again with the walls' scattering added to the modes' widths. Of the heat in those grains, tunnelling aside, half is carried below 35 cm⁻¹ and nine tenths below 98, and the lowest three branches carry 68%. With tunnelling, the conductivity within such a grain is 0.52 W/(m K) along a, 0.44 along b and 0.68 along c. Tunnelling isn't calculated again for the mean values without four-phonon scattering and with one isotope of each element, but is held at 0.15 W/(m K).", "By the fitted force constants, the lowest optical mode at Γ is 42 cm⁻¹, with 70% of its kinetic energy on Se and 30% on Rb; and the lowest mode of the waves that double the cell, at q = (1/2, 1/2, 0), is 29 cm⁻¹, with 54% of its kinetic energy on Se, 26% on Te and 20% on Rb. Under 40 cm⁻¹ the fit can be off by tens of cm⁻¹, and can hide a weak instability. A mode can be low because its atoms are heavy, so these shares needn't show which atom is held most loosely.", "At 600 K its phonons are strongly damped. Heat then also shifts their frequencies, which is left out, and can change the value by a third or more.", "A separate calculation of its harmonic spectrum, by frozen waves, found no imaginary mode at its own wavevectors."]}, "run_times": {"this_property": ["Drawing of randomly displaced supercells: 1 s on 4 vCPUs (AMD EPYC).", "r²SCAN+rVV10 single point, 175 runs: from 8 s (21 atoms, 9 k-points) to 2.4 min (28 atoms, 12 k-points) on 4 vCPUs, summing to 88 min.", "r²SCAN+rVV10 single point, 35 runs: from 6 s (35 atoms, 6 k-points) to 14 s (35 atoms, 12 k-points) on 16 vCPUs, summing to 5.0 min.", "r²SCAN DFPT permittivity and Born charges with their ground state (7 atoms, 96 k-points, further k-points of its own for the field's response): 92 s on 4 vCPUs (AMD EPYC 9R45).", "phono3py and FourPhonon, phonon Boltzmann transport with three-phonon scattering and randomly sampled four-phonon processes, after a fit of force constants to given forces (7 atoms, 1,638 three-phonon q-points): 5.9 min on 16 vCPUs (AMD EPYC).", "Together these used 8.9 vCPU-hours."]}}